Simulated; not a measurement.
{"step": "Ru(EtCp)(dmpd)* + O* → Ru(EtCp)* + CH3C(CH2)CHC(CH3)CH2O*", "abbreviations": {"dmpd": "2,4-dimethylpentadienyl, C7H11", "EtCp": "ethylcyclopentadienyl, C7H9"}, "face": "Ru(10-11)", "about": "Part of a network of reactions for the thermal atomic layer deposition of Ru on itself. The slab was cut from the crystal at rev-vdW-DF2's lattice (a = 2.711, c = 4.276 Å), and is 6.5 Å thick, with its lowest 50% of atoms held. In rev-vdW-DF2 its surface energy is 10% above that of the lowest face that was tried, (0001). In rev-vdW-DF2's tests of this slab with Cl, CO and an adatom, a finer k-mesh than the energies' moved an energy of adsorption by up to 0.02 eV (1.0%), a wider cell (where the site was the same) by 0.008 eV (0.4%), and more held layers by 0.09 eV (4.8%), where the percentages are of those energies' mean size.", "method": "Plane-wave PAW DFT in our DFT code. rev-vdW-DF2 made the structures and vibrations, from starts that learned potentials proposed, and r²SCAN+rVV10, optB88-vdW and RPBE are single points on those structures. optB88-vdW is close kin to rev-vdW-DF2, so their agreement shows little, and RPBE has no dispersion, so it binds large fragments too weakly. A star marks what is adsorbed. Each fragment is alone in its cell on a clean face, where a film that grows is crowded and rough. Energies are electronic, with no zero-point energy unless they say so. The slab is Ru96, with its lowest 48 atoms held, in a cell of 1.59 nm² by 27.5 Å, with a dipole correction. Its k-mesh is 2×2 shifted for structures and 2×2 shifted for energies, which are extrapolated from a Gaussian smearing of 0.2 eV. Each energy had a search for lower electronic states. rev-vdW-DF2's also tested for a magnet, and the other methods have spin only where it found one. Wavenumbers are with the slab held still, so by the reduced mass the stretch of a bond to one of its atoms is too low, by up to about half where that atom is much the lighter. Reactants and products are each at their lowest found, and apart, from runs that aren't among those timed here. For a metal complex that any cycle doses, a whole silane, H2, O2, O3 and N2O, that is only among the forms in which it lands from the gas. Atoms count as bonded within 1.22 times the sum of their covalent radii plus 0.1 Å, and hollows of different stacking aren't told apart.", "search": "The learned potential PET-MAD began 64 scans, and refined the lowest. Another learned potential climbed from 32 copies of the lowest tops. DFT tried 4 of the lowest paths, and a lower one may exist. Moves between sites and conformers are taken to be faster than the step. One calculator jumped between all these structures, which is the likely cause of any warning on its trajectory's energy.", "known_errors": ["Against 15 barriers of small molecules on Ru, Rh, Ir and NiAl, derived from measurements (three are those of functionals that match molecular beams, one of them RPBE), the mean absolute error was 0.41 eV (46% of the mean size) in rev-vdW-DF2, 0.50 (55%) in r²SCAN+rVV10, 0.35 (39%) in optB88-vdW and 0.16 (18%) in RPBE. On average rev-vdW-DF2 put the 7 from the gas 0.56 eV (77%) too low, the 5 splittings on the surface 0.29 eV (31%) too low and the 3 recombinations 0.28 eV (22%) too high. In rev-vdW-DF2, 29 differences between them of over 0.2 eV (0.87 on average) were 58% off, and 86% had the right sign. So rev-vdW-DF2 missed our pass mark (0.2 eV and 25%, with differences under 50% off and 85% right in sign). RPBE met it. Trends between faces are barely tested. No measured case had a halogen, a precursor or a large ligand, or was on Mo or a silicide.", "In all 26 whole reactions that were checked against tabulated enthalpies (of metal halides, carbonyls and RuO₄), all four methods put the way from the gaseous precursor to the film too far uphill, by a mean 1.6 to 1.9 eV a molecule (47% to 57% of the mean size). Their spread doesn't show this error, and how it's shared among the steps is unknown.", "A random 162 steps were searched again on PET-MAD alone, about three times as hard and from another seed. In rev-vdW-DF2 its top was over 0.1 eV lower (about 14% of a typical barrier) in 24, and that much higher in 11. Only 10 of the lower ones were converged saddles that lead to the products, and those were at most 0.5 eV lower.", "As a test of the program alone, VASP made r²SCAN+rVV10 single points on the same structures for 1099 steps of smaller fragments without spin. Its barriers differed from our DFT code's by a mean 0.004 eV (0.6% of their mean size), and by at most 0.03."], "outcome": "On the lowest proposed path DFT couldn't converge this step's saddle, so the barrier is only an estimate, which may be too high or too low. The top is no stationary point: DFT relaxed it with its reacting coordinates held where PET-MAD's path was highest, and with springs on any other bond within the adsorbate that was about to part. Its distances from the slab were held too, as a first relaxation slid away from that point or was otherwise unsound. ", "reaction_energy_eV": {"rev-vdW-DF2": -2.24, "r²SCAN+rVV10": -2.39, "optB88-vdW": -2.2, "RPBE": -1.9, "range": "0.49 eV, 22% of their mean size (0.19 eV without RPBE)", "signs": "agree"}, "in_rev-vdW-DF2": {"apart": {"Ru(EtCp)(dmpd)*": "C to 1 Ru (×5)", "O*": "O to 3 Ru", "Ru(EtCp)*": "Ru to 4 Ru", "CH3C(CH2)CHC(CH3)CH2O*": "C to 3 Ru; C to 1 Ru (×2); C to 2 Ru; O to 2 Ru"}, "at_the_top": {"bonds_to_the_slab_Å": {"C2–Ru(s)": [2.2], "C5–Ru(s)": [2.24], "C10–Ru(s)": [2.21], "C12–Ru(s)": [2.26], "C13–Ru(s)": [2.17], "O36–Ru(s)": [2.02, 2.03, 2.06]}, "own_bonds_Å": {"Ru1–C2": 2.52, "C2–C5": 1.43, "C5–C6": 1.52, "C5–C10": 1.48, "C10–C12": 1.46, "Ru1–C13": 2.5, "C12–C13": 1.47, "C12–C16": 1.53, "C20–C24": 1.53, "Ru1–C27": 2.16, "C24–C27": 1.5, "Ru1–C28": 2.16, "C27–C28": 1.44, "Ru1–C30": 2.14, "C28–C30": 1.44, "Ru1–C32": 2.18, "C30–C32": 1.43, "Ru1–C34": 2.16, "C27–C34": 1.44, "C32–C34": 1.44}, "bader_charge_e": -0.95, "bader_charges_e": {"Ru1": 0.63, "C2": -0.23, "C5": -0.09, "C6": 0.03, "C10": -0.15, "C12": -0.12, "C13": -0.23, "C16": 0.01, "C20": 0.03, "C24": 0.07, "C27": -0.06, "C28": -0.1, "C30": -0.09, "C32": -0.08, "C34": -0.09, "O36": -0.9}, "work_function_eV": {"clean": 5.2, "with_it": 3.77}, "d_band_centre_of_the_bonded_atoms_when_clean_eV": -1.38, "largest_move_of_a_slab_atom_Å": 0.13, "wavenumbers_cm-1": "4 27 40 63 66 76 78 94 100 127 155 172 187 193 215 233 237 251 299 307 331 333 337 357 360 375 386 401 425 439 447 491 517 538 546 559 618 682 707 758 761 802 811 817 829 837 841 856 874 883 900 943 965 973 985 995 1004 1006 1029 1044 1046 1050 1056 1144 1189 1193 1213 1246 1285 1300 1318 1332 1348 1351 1352 1362 1373 1380 1387 1409 1417 1418 1418 1423 1433 1434 1447 1453 2640 2739 2866 2891 2901 2923 2943 2946 2956 2983 2991 2998 3007 3012 3023 3034 3118 3126 3134 3143", "structure_Å": "Ru1 0.00 0.00 3.79; C2 -0.06 1.88 2.12; H3 0.44 2.78 2.50; H4 0.65 1.01 2.07; C5 -1.48 1.81 2.24; C6 -2.19 2.98 2.90; H7 -2.22 2.82 4.00; H8 -3.23 3.07 2.54; H9 -1.67 3.92 2.69; C10 -2.29 0.57 2.21; H11 -3.28 0.74 2.65; C12 -1.99 -0.85 2.13; C13 -0.69 -1.51 1.92; H14 0.29 -0.95 2.04; H15 -0.62 -2.50 2.37; C16 -3.03 -1.77 2.78; H17 -4.04 -1.33 2.74; H18 -3.05 -2.75 2.27; H19 -2.77 -1.96 3.83; C20 2.81 -2.68 3.90; H21 2.47 -2.32 2.92; H22 3.68 -2.08 4.19; H23 3.15 -3.72 3.77; C24 1.69 -2.61 4.94; H25 2.07 -2.97 5.92; H26 0.88 -3.30 4.66; C27 1.11 -1.25 5.17; C28 -0.20 -0.97 5.71; H29 -0.95 -1.72 5.95; C30 -0.33 0.45 5.86; H31 -1.21 0.98 6.23; C32 0.91 1.05 5.48; H33 1.12 2.12 5.45; C34 1.78 0.01 5.01; H35 2.77 0.16 4.59; O36 2.18 -0.55 1.29; Ru(s) -0.90 2.04 0.10; Ru(s) -2.64 -0.06 0.13; Ru(s) -0.65 -1.75 -0.24; Ru(s) 1.16 0.30 -0.29; Ru(s) 3.72 -0.04 0.08; Ru(s) 2.01 -2.14 0.04"}}, "notes": ["Ru(EtCp)(dmpd)* is taken as it lands from the gas, with no full bond from its Ru to the slab. A form with one may be much lower, and may be the one in which it lands on another face.", "Whatever has over nine atoms other than H is in a wider cell than the rest. Each energy is taken against its own cell's clean slab."], "run_times": ["a search for a fragment's poses with the learned potential PET-MAD (131 atoms): 1,392 s on 16 vCPUs (AMD EPYC).", "a search for a step's saddles with the learned potential PET-MAD (132 atoms): 5,959 s on 16 vCPUs (AMD EPYC).", "rev-vdW-DF2 search for a saddle and its ends in our DFT code, with the learned potential PET-MAD choosing the steps (132 atoms): 20,418 s on 16 vCPUs (AMD EPYC).", "rev-vdW-DF2 relaxation of a slab in our DFT code (96 atoms): 107 s on 16 vCPUs (Intel Xeon).", "rev-vdW-DF2 single point on a slab in our DFT code, with a search for lower electronic states, 3 runs (96 to 132 atoms): 41 to 1,984 s each on 16 vCPUs (AMD EPYC, Intel Xeon).", "r²SCAN+rVV10 single point on a slab in our DFT code, with a search for lower electronic states, 2 runs (96 to 132 atoms): 284 to 450 s each on 16 vCPUs (AMD EPYC, Intel Xeon).", "optB88-vdW single point on a slab in our DFT code, with a search for lower electronic states, 2 runs (96 to 132 atoms): 58 to 84 s each on 16 vCPUs (AMD EPYC).", "RPBE single point on a slab in our DFT code, with a search for lower electronic states, 2 runs (96 to 132 atoms): 48 to 121 s each on 16 vCPUs (AMD EPYC, Intel Xeon).", "searches for saddles and their ends with a learned potential, and not DFT (132 atoms): 43 s on one shared H100.", "rev-vdW-DF2 relaxation of a held top in our DFT code, with the learned potential PET-MAD choosing the steps (132 atoms): 237 s on 16 vCPUs (AMD EPYC).", "rev-vdW-DF2 force constants of an adsorbate by finite differences in our DFT code, 6 runs (132 atoms): 1,880 to 4,607 s each on 16 vCPUs (AMD EPYC, Intel Xeon)."]}